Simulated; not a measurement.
{"formula": "IrSn3S", "space_group": "C2/c", "property": "effective masses", "method": {"name": "r²SCAN without spin–orbit coupling or phonons, as the bare bands' conductivity masses, averaged over each edge's carriers at 300 K", "program": "The DFT code and BoltzTraP2 26.3.1"}, "notes": ["A carrier's mass is the harmonic mean over directions.", "The distance to the next band is the least at one k-point, among the states within 0.1 eV of the edge.", "Spin–orbit coupling on its heavy atoms can change the masses markedly.", "Coordinates of k are in the reciprocal axes of the conventional cell.", "The remaining notes are on the crystal's structure and ground state.", "The ground state's two gaps alone don't show whether spin–orbit coupling has inverted the bands."], "caution": "Some of these results are doubtful; see the notes after them.", "structure": {"cell": {"a": 11.92, "b": 7.1, "c": 11.949, "beta": 109.49}, "sites": [["Ir", "4c", 0.25, 0.25, 0], ["Ir", "4e", 0, 0.241, 0.25], ["Sn", "8f", 0.0466, 0.1878, 0.0465], ["Sn", "8f", 0.1479, 0.4992, 0.8456], ["Sn", "8f", 0.1688, 0.0014, 0.8366], ["S", "8f", 0.1447, 0.2657, 0.6503]], "relaxed_in": "r²SCAN", "starting_structure": "a calculated one from the Alexandria database"}, "values": {"electron_mass_mₑ": 0.23, "electron_masses_by_direction_mₑ": {"along b": 0.11, "at 5° from [101]": 0.31, "at 5° from [10−1]": 1.1}, "electron_density_of_states_mass_mₑ": 0.39, "effective_density_of_conduction_states_at_300_K_per_cm3": 6.1e+18, "conduction_bottom_at": "zone-boundary point k = (1, 0, 0)", "distance_to_the_next_conduction_band_eV": 0.28, "hole_mass_mₑ": 0.095, "hole_masses_by_direction_mₑ": {"along b": 0.072, "at 2° from [10−1]": 0.076, "at 2° from [101]": 0.23}, "hole_density_of_states_mass_mₑ": 0.096, "effective_density_of_valence_states_at_300_K_per_cm3": 7.5e+17, "valence_top_at": "zone-boundary point k = (1, 0, 0)", "distance_to_the_next_valence_band_eV": 0.5}, "ground_state": {"method": "r²SCAN", "program": "dft", "energy_above_hull_meV_per_atom": 15, "magnetic_order": "none"}, "notes_on_the_results": {"notes": ["HSE06 puts the conduction bottom near k = (0.59, 0, −0.52), so the electrons' masses may differ from these.", "The gap of these bands, 0.21 eV, is well under HSE06's with spin–orbit coupling, 0.52, so a light band's mass is probably too light.", "The remaining notes are on the crystal's structure and ground state.", "In r²SCAN, a gap as narrow as this crystal's is often half the real one, or less."], "on_the_method": {"known_error": "These bands' gap is far from HSE06's, which our tests don't cover, and a light band's mass can then be off by a factor of two or more."}}, "run_times": {"this_property": ["r²SCAN single point with band energies, 6 runs (20 atoms, 63 k-points): from 17 s (bands at 34 k-points) to 83 s (bands at 259 k-points) on 16 vCPUs, summing to 5.1 min.", "BoltzTraP2, band interpolation and Boltzmann transport (20 atoms, 3 bands, 759 irreducible k-points): 18 s on 4 vCPUs (AMD EPYC).", "Together these used 83 vCPU-minutes."]}}